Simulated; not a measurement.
{"formula": "Zr4Al3", "space_group": "P6/mmm", "property": "orbital make-up of the electronic states", "method": {"name": "r²SCAN, with Löwdin's projections of the states", "program": "our DFT code", "known_error": "In our tests on 61 crystals, our DFT code and VASP agreed within 0.05 eV on a centre and 1 point on a share nine times in ten, but another choice of orbitals often changes a share by 10 to 60% of itself, and typically moves a centre by 0.1 eV, or by 0.3 for an early metal's d and 0.7 for a metal's p."}, "notes": ["Our DFT code projects the states on free atoms' orbitals, made orthogonal by Löwdin's method, and our own script averages over energy, so counts and shares are approximate.", "A shell's centre is the mean energy of the middle 80% of its filled states, over all its element's atoms, and its marks are the means around their 10% and 90% points. Its count includes its share of the bonds, so a formally empty shell has one too.", "Energies are from the Fermi level, and states are counted down to −17 eV. A shell may have gaps between its marks, so its centre is a mean and needn't be a level. Weight in a distant band can pull a mark far out, and the centre too.", "Densities of states are of both spins, and are converged to about 5%, except beside narrow peaks and in dips. Those at the Fermi level are averaged over about 0.1 eV, so beside a steep edge they take in its tail.", "The rest of the states lies in shells that aren't named, such as most elements' outer s, or in no orbital, as between the atoms. Most metals' empty p shells aren't projected on, so their neighbours' counts and shares take in part of that weight."], "structure": {"cell": {"a": 5.441, "c": 5.392}, "sites": [["Zr", "2c", "1/3", "2/3", 0], ["Zr", "2e", 0, 0, 0.2391], ["Al", "3g", 0.5, 0, 0.5]], "relaxed_in": "r²SCAN", "starting_structure": "a calculated one from the Materials Project"}, "values": {"filled_shells": {"Zr 4d": {"electrons_per_atom": 3.1, "centre_eV": -1.42, "lower_mark_eV": -3.6, "upper_mark_eV": -0.4}, "Al 3p": {"electrons_per_atom": 2.4, "centre_eV": -2.81, "lower_mark_eV": -6.3, "upper_mark_eV": -0.8}}, "states_at_the_fermi_level_per_eV_per_atom": 0.47, "mean_states_per_eV_per_atom_in_ranges_from_the_fermi_level": {"−1.5 to 0 eV": 1.0, "−0.3 to 0 eV": 0.48, "0 to 0.3 eV": 0.46, "0 to 1.5 eV": 0.7}, "shares_at_the_fermi_level_percent": {"Zr 4d": 78, "Al 3p": 13, "the rest": 9}, "states_at_the_fermi_level_per_eV_per_atom_of_its_element": {"Zr 4d": 0.64, "Al 3p": 0.14}}, "ground_state": {"method": "r²SCAN", "program": "our DFT code", "energy_above_hull_meV_per_atom": 0, "magnetic_order": "none"}, "notes_on_the_results": {"notes": ["Within 1.5 eV of the Fermi level the density of states, per eV and atom and averaged over about 0.1 eV, is highest (1.73) at −0.90 eV. It stays above half of that from −1.68 to −0.63 eV. Within 1.5 eV of the Fermi level it is lowest (0.46) at −0.10 eV."]}, "run_times": {"this_property": ["Our DFT code, r²SCAN single point with density of states (7 atoms, 448 k-points, 2,352-point k-mesh for the density of states): 11 s on 4 vCPUs (AMD EPYC)."]}}